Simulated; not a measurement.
{"formula": "CaMg4", "space_group": "I4/m", "property": "optical response and colour of a metal", "method": {"name": "r²SCAN", "program": "dft", "known_error": "In our tests on 21 metals, its reflectance near 633 nm missed the measured one by 4 percentage points in the median, but by 19 to 28 in copper, TiN and AuAl₂, and in an earlier test by 38 in VN."}, "notes": ["The spectrum is that of independent particles, without local fields or spin–orbit coupling. The free electrons' damping isn't calculated, but taken as 0.1 eV. The transitions between bands are smeared by 0.1 eV, and their lifetimes, which would smooth peaks and dips, are left out.", "A reflectance is a flat surface's at normal incidence, and the colour is that of its mirror reflection in daylight. They and ε are means over polarisations. The film is free-standing and has that mean ε, and the sunlight is AM1.5G. The sphere is far smaller than the wavelength, and a value for a range is a mean over photon energy.", "The lowest plasmon is taken as the first energy at which ε₁ rises through zero with an ε₂ under 2, or under 5 if that zero is sharp. The strongest peak of energy loss can lie far higher. Over 8 eV ε₁ often grazes zero, so the plasmon can be many eV wide, and another zero could have counted. Its energy hasn't been tested against measurement."], "structure": {"cell": {"a": 7.131, "c": 5.092}, "sites": [["Ca", "2a", 0, 0, 0], ["Mg", "8h", 0.1977, 0.4338, 0]], "relaxed_in": "r²SCAN", "starting_structure": "a calculated one from the Alexandria database"}, "values": {"unscreened_plasma_energy_of_free_electrons_eV": 5.43, "least_unscreened_plasma_energy_over_polarisations_eV": 5.04, "polarisation_of_plasmon_and_onset": "across c", "lowest_plasmon_eV": 10.28, "interband_onset_eV": null, "reflectance_percent": {"450 nm": 79, "550 nm": 82, "633 nm": 84, "650 nm": 84}, "permittivity_at_633_nm": {"ε1": -21, "ε2": 10}, "interband_ε2": {"0.5 eV": 81, "0.75 eV": 95, "1 eV": 57, "1.25 eV": 35, "1.5 eV": 22, "2 eV": 9.5, "3 eV": 4.2, "5 eV": 1.3}, "plasmonic_quality_−ε1/ε2_at_633_nm": 2.0, "colour_CIELAB": {"L*": 93, "a*": 0, "b*": 2, "C*": 2}, "sunlight_absorbed_by_an_opaque_piece_percent": 18, "daylight_through_a_10_nm_film_percent": 32, "width_of_hyperbolic_range_eV": 0.0, "absorption_of_a_small_sphere_in_water_um2_per_um3": {"400 to 700 nm": 14, "700 to 1350 nm": 2.1}, "mean_interband_ε2_from_800_to_2500_nm": 59}, "ground_state": {"method": "r²SCAN", "program": "dft", "energy_above_hull_meV_per_atom": 67, "magnetic_order": "none"}, "notes_on_the_results": {"notes": ["The free electrons' plasma energy is 5.43 eV (5.6 across c and 5.0 along c). The plasmon is given for light polarised across c, where the crystal conducts best. With the transitions between bands, the lowest plasmon lies at 10.28 eV, where that polarisation's ε₁ rises through zero and ε₂, with the free electrons' part, is 0.09.", "Up to 8 eV, the mean ε₂ of the transitions between bands has a local peak of 97 at 0.7 eV. For light polarised across c, the ε₂ of the transitions between bands is already over 1 at 0.3 eV, the lowest energy that is looked at, so no onset is given. A clear window, in which it stays under 1 just above the plasmon, is looked for only where the plasmon lies under 5 eV.", "At 633 nm, depending on the polarisation, it reflects 86% across c and 80% along c, a contrast of 6 points.", "Between 0.5 and 5 eV, a small sphere of it in water absorbs with its most prominent peak at 4.86 eV, where its cross-section for each volume is 363 μm² per μm³ and ε is −3.1 + 1.3i for the polarisation that absorbs most. The sphere's plasmon needs ε₁ near −3.5 and a small ε₂."]}, "run_times": {"this_property": ["r²SCAN single point with independent-particle optics (5 atoms, 500 k-points, 250-point k-mesh for the optics, 68 bands, k·p interpolation between the k-points): 79 s on 4 vCPUs (Intel Xeon)."]}}